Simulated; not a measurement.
{"material": "TiAl(101) on Ti-ended Ti₂GaC(0001) (211 MAX structure)", "family": "metal films on conducting carbides and nitrides", "design": {"metal": "TiAl(101)", "substrate": "Ti2GaC(0001):Ti"}, "interface": "TiAl(101) on Ti-ended Ti₂GaC(0001) (211 MAX structure)", "metal_structure": "L1₀", "model": "A clean film on a clean face, at 0 K. It is strained to a common cell with at least six of its atoms to a layer, and never to a smaller one or a multiple of that, even where the two lattices match, so it usually meets the face at many different sites. The work of adhesion is the work to part them, or twice the metal's surface energy if that is less. The contact angle follows from it by the Young–Dupré equation.", "method": "r²SCAN+rVV10 with PAW at 450 eV, in the DFT code. The learned potential PET-MAD searched for the face's reconstruction and the film's placing, and DFT relaxed the lowest that it found, with the ceramic's lower half held and the film's outer layers rigid. There is no dipole correction. Each material's crystal and surface energy, and an insulator's band edges, were calculated once beforehand, and aren't among this design's timed runs.", "check_against_measurements": {"summary": "The work of adhesion was compared with published wetting, mostly read at second hand (Samsonov 1980, Xiao 1996, Nicholas 1998, Frage 2002, and others). Nearly all is of liquid drops, whose works were divided by 0.78, the median ratio of the liquids' measured tensions to the calculated surface energies. Only six pairs on these crystals were scored, too few for a verdict. Changes between Ag, Cu, Co and Ni on TiN were 0.89 J/m² off, against 1.68 for predicting none. The one change of substrate was 2.7 J/m² off, against a single doubtful angle for Co on ZrN, so the least change is supported only for a change of metal. On TiN and TiC, Ag, Cu, Co and Sn came out 0.5 to 1.2 J/m² too high. Pairs that reacted in the laboratory or were disputed were left out, though some are allowed here, such as Co on TiC. The angle was not scored, and the height is unchecked. Those six are all on the rock salt structure. Two that were found later, Cu on Mo₂C and Ag on Ti₂SnC, were missed by 0.1 and 0.2 J/m². The second was calculated to wet fully, so its value is just twice silver's surface energy. The other structures are unchecked, as are films of Sb, Bi and compounds.", "properties": {"work of adhesion": {"bar": "missed, with an error in a change of 1.30 J/m² where at most 0.45 was allowed, on 4 independent changes where 8 were needed", "least_change_taken_as_resolved": "1.5 J/m²"}}}, "warnings": ["This face's ending names its highest atoms, or an ionic crystal's highest cation, which needn't make up its whole outer plane.", "The film is perfectly ordered, and none of its elements is let gather at a face. Its contact angle is only formal."], "work_of_adhesion_J_per_m2": 4.09, "work_to_part_J_per_m2": 4.1, "work_to_part_before_sides_relax_J_per_m2": 4.16, "work_to_part_by_PET_MAD_J_per_m2": 3.68, "given_back_as_sides_relax_J_per_m2": {"film": 0.03, "ceramic": 0.02}, "contact_angle_degrees": 0, "metal_surface_energy_J_per_m2": 2.05, "ceramic_surface_energy_mean_of_both_faces_J_per_m2": 2.48, "first_layer_above_highest_ceramic_atom_angstrom": 2.46, "first_layer_to_nearest_ceramic_atom": {"Al–Ti": {"least_angstrom": 2.77, "mean_angstrom": 2.79, "film_atoms": 6, "film_atoms_near_the_least": 6, "near_means_within_angstrom": 0.35}, "Al–C": {"least_angstrom": 3.59, "mean_angstrom": 3.68, "film_atoms": 6, "film_atoms_near_the_least": 6, "near_means_within_angstrom": 0.35}, "Al–Ga": {"least_angstrom": 6.98, "mean_angstrom": 7.02, "film_atoms": 6, "film_atoms_near_the_least": 6, "near_means_within_angstrom": 0.35}, "Ti–Ti": {"least_angstrom": 2.63, "mean_angstrom": 2.74, "film_atoms": 6, "film_atoms_near_the_least": 6, "near_means_within_angstrom": 0.35}, "Ti–C": {"least_angstrom": 3.82, "mean_angstrom": 3.91, "film_atoms": 6, "film_atoms_near_the_least": 6, "near_means_within_angstrom": 0.35}, "Ti–Ga": {"least_angstrom": 7.06, "mean_angstrom": 7.11, "film_atoms": 6, "film_atoms_near_the_least": 6, "near_means_within_angstrom": 0.35}}, "in_the_top_angstrom_of_a_cell_of_the_bare_face": "1 Ti", "area_angstrom2": 81.2, "film_principal_strains": [0.0343, -0.0553], "angle_as_laid_between_film_shortest_in_plane_bond_and_face_shortest_repeat_degrees": 30.0, "k_mesh": [5, 2, 1], "crystals": ["Ti₂GaC is indexed in P63/mmc, with a = 3.061 Å, c = 13.313 Å, as DFT relaxed it. It started from the Materials Project's entry mp-12537, which PET-MAD relaxed first.", "TiAl is indexed in P4/mmm, with a = 2.806 Å, c = 4.057 Å, as DFT relaxed it. It started from the Materials Project's entry mp-1953, which PET-MAD relaxed first."], "structure_relaxed_by_PET_MAD": {"cell_angstrom": [[4.592, 2.651, 0.0], [-7.653, 13.255, 0.0], [0.0, 0.0, 31.567]], "elements": ["Ti", "Ti", "Ti", "Ti", "Ti", "Ti", "Ti", "Ti", "Ti", "Ti", "C", "C", "C", "C", "C", "C", "C", "C", "C", "C", "Ti", "Ti", "Ti", "Ti", "Ti", "Ti", "Ti", "Ti", "Ti", "Ti", "Ga", "Ga", "Ga", "Ga", "Ga", "Ga", "Ga", "Ga", "Ga", "Ga", "Ti", "Ti", "Ti", "Ti", "Ti", "Ti", "Ti", "Ti", "Ti", "Ti", "C", "C", "C", "C", "C", "C", "C", "C", "C", "C", "Ti", "Ti", "Ti", "Ti", "Ti", "Ti", "Ti", "Ti", "Ti", "Ti", "Ga", "Ga", "Ga", "Ga", "Ga", "Ga", "Ga", "Ga", "Ga", "Ga", "Ti", "Ti", "Ti", "Ti", "Ti", "Ti", "Al", "Al", "Al", "Al", "Al", "Al", "Ti", "Ti", "Ti", "Ti", "Ti", "Ti", "Al", "Al", "Al", "Al", "Al", "Al", "Ti", "Ti", "Ti", "Ti", "Ti", "Ti", "Al", "Al", "Al", "Al", "Al", "Al", "Ti", "Ti", "Ti", "Ti", "Ti", "Ti", "Al", "Al", "Al", "Al", "Al", "Al"], "positions_angstrom": [[-4.621, 9.757, 16.538], [-3.043, 12.334, 16.587], [-3.061, 7.062, 16.601], [-1.538, 9.733, 16.646], [-1.511, 4.381, 16.626], [-0.026, 7.111, 16.612], [0.007, 1.753, 16.633], [1.523, 4.422, 16.608], [-6.142, 12.4, 16.597], [3.071, 1.734, 16.55], [-1.544, 13.266, 15.428], [-4.591, 13.239, 15.44], [-0.003, 10.613, 15.465], [-3.058, 10.599, 15.43], [1.541, 7.948, 15.473], [-1.546, 7.96, 15.459], [3.058, 5.287, 15.466], [-0.002, 5.313, 15.478], [4.589, 2.652, 15.436], [1.537, 2.647, 15.462], [-1.531, 11.479, 14.292], [-4.596, 11.492, 14.287], [-0.0, 8.842, 14.33], [-3.062, 8.834, 14.305], [1.524, 6.19, 14.324], [-1.531, 6.178, 14.322], [3.057, 3.537, 14.307], [0.002, 3.535, 14.332], [-3.063, 14.135, 14.29], [1.523, 0.886, 14.296], [-4.592, 9.717, 12.11], [-3.06, 12.371, 12.111], [-3.066, 7.059, 12.124], [-1.52, 9.71, 12.121], [-1.526, 4.417, 12.128], [-0.001, 7.079, 12.127], [-0.005, 1.785, 12.122], [1.516, 4.425, 12.126], [-6.13, 12.38, 12.113], [3.055, 1.774, 12.112], [-1.531, 11.488, 9.931], [-4.592, 11.488, 9.931], [-0.0, 8.837, 9.931], [-3.061, 8.837, 9.931], [1.531, 6.186, 9.931], [-1.531, 6.186, 9.931], [3.061, 3.535, 9.931], [-0.0, 3.535, 9.931], [-3.061, 14.139, 9.931], [1.531, 0.884, 9.931], [-6.122, 10.604, 8.8], [-4.592, 13.255, 8.8], [-4.592, 7.953, 8.8], [-3.061, 10.604, 8.8], [-3.061, 5.302, 8.8], [-1.53, 7.953, 8.8], [-1.53, 2.651, 8.8], [0.0, 5.302, 8.8], [0.0, 0.0, 8.8], [1.531, 2.651, 8.8], [-4.591, 9.721, 7.637], [-3.061, 12.372, 7.637], [-3.061, 7.07, 7.637], [-1.53, 9.721, 7.637], [-1.53, 4.419, 7.637], [0.0, 7.07, 7.637], [0.0, 1.768, 7.637], [1.531, 4.419, 7.637], [-6.122, 12.372, 7.637], [3.062, 1.768, 7.637], [-1.532, 11.488, 5.5], [-4.593, 11.488, 5.5], [-0.001, 8.837, 5.5], [-3.062, 8.837, 5.5], [1.53, 6.186, 5.5], [-1.532, 6.186, 5.5], [3.06, 3.535, 5.5], [-0.001, 3.535, 5.5], [-3.062, 14.139, 5.5], [1.53, 0.884, 5.5], [-7.239, 19.586, 19.192], [-4.773, 15.304, 19.184], [-9.851, 24.11, 19.169], [-5.027, 21.057, 19.199], [-2.412, 16.526, 19.17], [-7.509, 25.347, 19.173], [-4.835, 18.118, 19.04], [-2.306, 13.687, 19.011], [-7.438, 22.489, 19.022], [-7.189, 16.765, 19.024], [-4.604, 12.343, 19.009], [-9.674, 21.207, 19.04], [-5.507, 16.582, 21.425], [-2.959, 12.168, 21.415], [-8.053, 20.991, 21.427], [-3.21, 17.905, 21.421], [-0.655, 13.482, 21.412], [-5.764, 22.33, 21.427], [-5.63, 19.454, 21.439], [-3.084, 15.033, 21.424], [-8.189, 23.869, 21.432], [-7.932, 18.124, 21.439], [-5.38, 13.709, 21.426], [-10.478, 22.547, 21.431], [-6.298, 17.958, 23.76], [-3.747, 13.54, 23.76], [-8.849, 22.376, 23.76], [-4.002, 19.284, 23.76], [-1.451, 14.865, 23.76], [-6.553, 23.702, 23.76], [-6.426, 20.83, 23.76], [-3.875, 16.411, 23.76], [-8.977, 25.248, 23.76], [-8.722, 19.504, 23.76], [-6.171, 15.086, 23.76], [-11.273, 23.923, 23.76], [-7.124, 19.388, 26.067], [-4.573, 14.969, 26.067], [-9.675, 23.806, 26.067], [-4.828, 20.713, 26.067], [-2.277, 16.295, 26.067], [-7.379, 25.132, 26.067], [-4.7, 17.841, 26.067], [-2.149, 13.423, 26.067], [-7.251, 22.26, 26.067], [-6.996, 16.516, 26.067], [-4.445, 12.097, 26.067], [-9.547, 20.934, 26.067]]}, "structure_relaxed_by_DFT": {"cell_angstrom": [[4.592, 2.651, 0.0], [-7.653, 13.255, 0.0], [0.0, 0.0, 31.567]], "elements": ["Ti", "Ti", "Ti", "Ti", "Ti", "Ti", "Ti", "Ti", "Ti", "Ti", "C", "C", "C", "C", "C", "C", "C", "C", "C", "C", "Ti", "Ti", "Ti", "Ti", "Ti", "Ti", "Ti", "Ti", "Ti", "Ti", "Ga", "Ga", "Ga", "Ga", "Ga", "Ga", "Ga", "Ga", "Ga", "Ga", "Ti", "Ti", "Ti", "Ti", "Ti", "Ti", "Ti", "Ti", "Ti", "Ti", "C", "C", "C", "C", "C", "C", "C", "C", "C", "C", "Ti", "Ti", "Ti", "Ti", "Ti", "Ti", "Ti", "Ti", "Ti", "Ti", "Ga", "Ga", "Ga", "Ga", "Ga", "Ga", "Ga", "Ga", "Ga", "Ga", "Ti", "Ti", "Ti", "Ti", "Ti", "Ti", "Al", "Al", "Al", "Al", "Al", "Al", "Ti", "Ti", "Ti", "Ti", "Ti", "Ti", "Al", "Al", "Al", "Al", "Al", "Al", "Ti", "Ti", "Ti", "Ti", "Ti", "Ti", "Al", "Al", "Al", "Al", "Al", "Al", "Ti", "Ti", "Ti", "Ti", "Ti", "Ti", "Al", "Al", "Al", "Al", "Al", "Al"], "positions_angstrom": [[-4.585, 9.744, 16.553], [-3.027, 12.342, 16.601], [-3.047, 7.06, 16.578], [-1.503, 9.728, 16.62], [-1.488, 4.388, 16.62], [0.008, 7.105, 16.596], [0.032, 1.763, 16.59], [1.533, 4.428, 16.587], [-6.125, 12.409, 16.62], [3.081, 1.765, 16.553], [-1.52, 13.265, 15.45], [-4.572, 13.256, 15.455], [0.021, 10.613, 15.443], [-3.038, 10.606, 15.431], [1.56, 7.953, 15.449], [-1.527, 7.955, 15.455], [3.072, 5.294, 15.456], [0.017, 5.313, 15.451], [4.609, 2.657, 15.424], [1.552, 2.658, 15.431], [-1.513, 11.488, 14.297], [-4.582, 11.499, 14.307], [0.013, 8.84, 14.315], [-3.043, 8.842, 14.301], [1.545, 6.195, 14.314], [-1.511, 6.183, 14.311], [3.077, 3.543, 14.294], [0.013, 3.537, 14.313], [-3.043, 14.135, 14.305], [1.547, 0.887, 14.294], [-4.583, 9.734, 12.121], [-3.059, 12.37, 12.12], [-3.06, 7.061, 12.124], [-1.516, 9.723, 12.12], [-1.523, 4.422, 12.124], [0.012, 7.073, 12.124], [0.012, 1.774, 12.117], [1.526, 4.423, 12.123], [-6.111, 12.367, 12.12], [3.075, 1.766, 12.119], [-1.531, 11.488, 9.931], [-4.592, 11.488, 9.931], [0.0, 8.837, 9.931], [-3.061, 8.837, 9.931], [1.531, 6.186, 9.931], [-1.531, 6.186, 9.931], [3.061, 3.535, 9.931], [0.0, 3.535, 9.931], [-3.061, 14.139, 9.931], [1.531, 0.884, 9.931], [-6.122, 10.604, 8.8], [-4.592, 13.255, 8.8], [-4.592, 7.953, 8.8], [-3.061, 10.604, 8.8], [-3.061, 5.302, 8.8], [-1.53, 7.953, 8.8], [-1.53, 2.651, 8.8], [0.0, 5.302, 8.8], [0.0, 0.0, 8.8], [1.531, 2.651, 8.8], [-4.591, 9.721, 7.637], [-3.061, 12.372, 7.637], [-3.061, 7.07, 7.637], [-1.53, 9.721, 7.637], [-1.53, 4.419, 7.637], [0.0, 7.07, 7.637], [0.0, 1.768, 7.637], [1.531, 4.419, 7.637], [-6.122, 12.372, 7.637], [3.062, 1.768, 7.637], [-1.532, 11.488, 5.5], [-4.593, 11.488, 5.5], [-0.001, 8.837, 5.5], [-3.062, 8.837, 5.5], [1.53, 6.186, 5.5], [-1.532, 6.186, 5.5], [3.06, 3.535, 5.5], [-0.001, 3.535, 5.5], [-3.062, 14.139, 5.5], [1.53, 0.884, 5.5], [-7.236, 19.543, 19.169], [-4.759, 15.228, 19.172], [-9.854, 24.076, 19.16], [-5.03, 21.018, 19.186], [-2.41, 16.493, 19.146], [-7.524, 25.318, 19.176], [-4.823, 18.068, 19.004], [-2.296, 13.654, 19.006], [-7.432, 22.452, 18.965], [-7.177, 16.725, 18.968], [-4.597, 12.295, 19.001], [-9.671, 21.177, 19.008], [-5.53, 16.592, 21.402], [-2.984, 12.179, 21.416], [-8.075, 20.997, 21.41], [-3.233, 17.918, 21.408], [-0.678, 13.486, 21.41], [-5.792, 22.344, 21.408], [-5.65, 19.459, 21.421], [-3.105, 15.039, 21.412], [-8.208, 23.87, 21.417], [-7.953, 18.13, 21.42], [-5.4, 13.713, 21.415], [-10.498, 22.549, 21.414], [-6.322, 17.967, 23.734], [-3.77, 13.548, 23.734], [-8.872, 22.385, 23.734], [-4.026, 19.292, 23.734], [-1.475, 14.874, 23.734], [-6.577, 23.711, 23.734], [-6.449, 20.839, 23.734], [-3.898, 16.42, 23.734], [-9.0, 25.257, 23.734], [-8.745, 19.513, 23.734], [-6.194, 15.095, 23.734], [-11.296, 23.932, 23.734], [-7.147, 19.397, 26.041], [-4.596, 14.978, 26.041], [-9.698, 23.815, 26.041], [-4.851, 20.722, 26.041], [-2.3, 16.304, 26.041], [-7.402, 25.141, 26.041], [-4.724, 17.85, 26.041], [-2.172, 13.432, 26.041], [-7.274, 22.269, 26.041], [-7.019, 16.525, 26.041], [-4.468, 12.106, 26.041], [-9.57, 20.943, 26.041]]}, "work_of_adhesion_is_capped": "The calculated work to part is larger than the metal's own work of cohesion, so the work of adhesion is the latter. The work to part is the interface's, and a margin of under about 0.1 J/m² doesn't settle which would break first.", "run_times": ["search of a film's placings with PET-MAD (128 atoms): 41 s on 16 vCPUs (Intel Xeon).", "r²SCAN+rVV10 relaxation of a slab, 5 runs (48 to 128 atoms): 46 to 266 s each on 16 vCPUs (AMD EPYC)."]}